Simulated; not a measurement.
{"formula": "VRuAs", "space_group": "F-43m", "property": "point defect", "of": {"defect": "V vacancy"}, "method": {"name": "HSE06 supercell at one k-point, with the atoms held where r²SCAN left them after a search in PBEsol, and corrected for its size", "program": "VASP 6.6.1, with our DFT code for the band gap and the permittivities, and pydefect 0.10.1 for the correction"}, "notes": ["Each charge's spin was chosen at a k-point that splits degenerate levels, and in PBEsol unless another came close there, so a higher one may be the true one."], "caution": "Some of these results are doubtful; see the notes after them.", "values": {"host_band_gap_eV": 1.16}, "structure": {"cell": {"a": 5.75}, "sites": [["V", "4a", 0, 0, 0], ["Ru", "4c", 0.25, 0.25, 0.25], ["As", "4b", 0.5, 0.5, 0.5]], "relaxed_in": "r²SCAN", "starting_structure": "a calculated one from the Open Quantum Materials Database"}, "ground_state": {"method": "r²SCAN", "program": "our DFT code", "energy_above_hull_meV_per_atom": 0, "magnetic_order": "none"}, "notes_on_the_results": {"notes": ["Charges from +3 to −3 were calculated, in a supercell of 48 atoms whose images lie 10.0 Å apart. There, at one mean-value k-point, away from Γ, VASP relaxed 21 defect structures with PBEsol, and then, with r²SCAN, the best at each charge that the defect held. A relaxation stops, often at its first step in the second functional, once it is predicted to gain under 4 meV more in the first or 8 meV in the second, and that gain is counted. One that runs out of steps may have up to 50 meV left. The size correction (after Kumagai and Oba) uses a static permittivity of 45.", "VASP then ran HSE06 on seven of the defect's structures and on the perfect cell, with the atoms held. Those are the states that were stable in r²SCAN or might become so, and the hybrid hasn't tested any other charge. The valence-band top is the perfect cell's highest level, moved by r²SCAN's step from its k-point to the true top, and the gap of 1.2 eV is HSE06's by our DFT code.", "The study in r²SCAN has these doubts. A separate search, for the crystal's doping limits, found this defect lower, with a formation energy at the valence-band top of 4.84 eV at a charge of −4 and 5.61 eV at −5. So which charges are stable isn't settled, nor is any level or energy that this undercuts. The hybrid ran only on its structures, so a level beside a charge of +1, −3, −4 and −5 isn't settled here either.", "As the Fermi level rises through the gap, the defect's charge seems to go from +1 to −2, then −3. (+1/−2) isn't settled, and came out 0.85 eV above the valence-band top and 0.32 eV below the conduction-band bottom. It takes more than one electron at once (negative U), and there the charge 0 lies 0.05 eV higher and −1 lies 0.14 eV higher. (−2/−3) isn't settled, and came out 0.87 eV above the valence-band top and 0.29 eV below the conduction-band bottom.", "Counting from the valence-band top, the study from r²SCAN's energies, in the same gap, has (+1/−3) at 0.86 eV. Not all of that study's levels are settled.", "At a charge of +1, its 4 nearest Ru (at first 2.49 Å away) move about 0.15 Å inwards, and its 6 nearest As (at first 2.87 Å away) move about 0.05 Å outwards. At a charge of −2, with three unpaired electrons, its 4 nearest Ru (at first 2.49 Å away) move by under 0.05 Å on average, and its 6 nearest As (at first 2.87 Å away) move by under 0.05 Å on average. At a charge of −3, with two unpaired electrons, its 4 nearest Ru (at first 2.49 Å away) move about 0.1 Å outwards, and its 6 nearest As (at first 2.87 Å away) move about 0.05 Å inwards.", "At a charge of −2 and −3 the host's own atoms have taken moments in the hybrid, which the runs without spin lack. That can make it far too stable, so these levels and energies can't be trusted. This method has missed carriers that trap themselves on low-spin Co in its oxides, so it may miss one on Ru here, and a level near a band edge may in truth be deeper. That near the conduction-band bottom, and at so high a charge, (−2/−3) may not lie in the gap at all, given the error of the correction for the cell's size.", "In r²SCAN another spin lay about as low at a charge of −3. The hybrid wasn't run with that spin, so such a charge may be more stable than it seems here.", "The remaining notes are on the crystal's structure and ground state.", "Learned potentials relaxed some other structures of this formula and put them higher, and DFT didn't calculate them, so one may still be lower.", "In r²SCAN, a gap as narrow as this crystal's is often half the real one, or less."], "on_the_method": {"known_error": "This sort of defect wasn't checked systematically, but donors' levels deeper than 0.1 eV were 0.3 eV from measured ones on average, and anion vacancies' 0.5 eV."}}, "run_times": {"this_property": ["Our DFT code, r²SCAN single point (3 atoms, 6×6×6 k-mesh): 5 s on 4 vCPUs (AMD EPYC).", "Our DFT code, HSE06 single point with band energies (3 atoms, 7×7×7 k-mesh, bands at 7 k-points): 45 s on 16 vCPUs (AMD EPYC).", "Our DFT code, r²SCAN single point with band energies (3 atoms, 7×7×7 k-mesh, bands at 4 k-points): 5 s on 4 vCPUs (AMD EPYC).", "Our DFT code, r²SCAN DFPT Γ-point phonons, permittivity and Born charges with their ground state (3 atoms, 8×8×8 k-mesh, further k-points of its own for the field's response): 19 s on 4 vCPUs (AMD EPYC).", "pydefect, finite-size charge corrections, 32 runs: 2 to 3 s each on 4 vCPUs (AMD EPYC), summing to 72 s.", "Its runs, timed or not, include those on the perfect crystal, and the semilocal search for the defect's structures."]}}